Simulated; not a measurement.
{"formula": "BaTeS2", "space_group": "Imm2", "property": "Bader charges", "method": {"name": "r²SCAN+rVV10, with Bader's analysis of the density", "program": "our DFT code", "known_error": "In our tests on over 100 crystals, our DFT code's and VASP's mean charges of an element differed by 0.01 e in the median, and by about 0.3 e at most, in perchlorates, where our DFT code's match a calculation with all the electrons."}, "notes": ["A Bader charge is not an oxidation state: in a salt it's usually smaller, and in an alloy it also counts how the atoms share the space.", "Our own script averages the atoms' charges, and gives any maximum of the density on a bond between two like atoms of a non-metal or metalloid to those atoms.", "The values leave out spin–orbit coupling.", "The remaining notes are on the crystal's structure and ground state.", "Without spin–orbit coupling, a narrow gap in r²SCAN+rVV10 of a compound of Sb, Te, Hg or Tl can be too wide as well as too narrow."], "caution": "The crystal's structure or ground state is in some doubt; see the notes after the results.", "values": {"mean_charges_e": {"Ba": 1.48, "Te": 0.35, "S": -0.92}, "mean_basin_volumes_Å3": {"Ba": 26.8, "Te": 34.3, "S": 30.3}}, "structure": {"cell": {"a": 5.018, "b": 8.851, "c": 5.477}, "sites": [["Ba", "2a", 0, 0, 0], ["Te", "2b", 0, 0.5, 0.0164], ["S", "4d", 0, 0.3016, 0.3168]], "relaxed_in": "r²SCAN+rVV10", "starting_structure": "a calculated one from the Alexandria database"}, "ground_state": {"method": "r²SCAN+rVV10", "program": "our DFT code", "energy_above_hull_meV_per_atom": 62, "magnetic_order": "none"}, "notes_on_the_results": {"notes": ["The remaining notes are on the crystal's structure and ground state.", "The crystal's relaxation moved far from the starting structure.", "The crystal's relaxation began in space group Cm with 4 atoms in the primitive cell, and ended within 0.03 Å of the higher symmetry of space group Imm2."]}, "run_times": {"this_property": ["Our DFT code, r²SCAN+rVV10 single point with Bader charges (4 atoms, 300 k-points): 20 s on 4 vCPUs (AMD EPYC)."]}}